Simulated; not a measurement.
{"formula": "Eu2GeB2O8", "space_group": "Pbcn", "property": "Bader charges", "method": {"name": "r²SCAN, with Bader's analysis of the density", "program": "our DFT code", "known_error": "In our tests on over 100 crystals, our DFT code's and VASP's mean charges of an element differed by 0.01 e in the median, and by about 0.3 e at most, in perchlorates, where our DFT code's match a calculation with all the electrons."}, "notes": ["Sites are numbered by element in the order of the structure's list, and are given only where an element's atoms differ by 0.05 e or more.", "A Bader charge is not an oxidation state: in a salt it's usually smaller, and in an alloy it also counts how the atoms share the space.", "Our own script averages the atoms' charges, and gives any maximum of the density on a bond between two like atoms of a non-metal or metalloid to those atoms.", "The remaining notes are on the crystal's structure and ground state.", "r²SCAN puts Eu's filled 4f levels too high, which narrows the gap of a compound of divalent Eu or closes it, and its volume can be 5% too small. It also binds trivalent Eu too weakly, by about 0.6 eV for each Eu atom beyond its usual error, in our test against measurement.", "Beside the open 4f shell of trivalent Ce, Eu or Yb, the gap in r²SCAN usually opens at the 4f levels, and was 4 to 8 times too narrow in our tests on five oxides.", "r²SCAN can choose the wrong magnetic order, or give one to a crystal that really has none."], "caution": "The crystal's structure or ground state is in some doubt; see the notes after the results.", "structure": {"cell": {"a": 13.538, "b": 4.449, "c": 9.417}, "sites": [["Eu", "8d", 0.1405, 0.036, 0.0273], ["Ge", "4c", 0, 0.5769, 0.25], ["B", "8d", 0.2007, 0.4681, 0.2954], ["O", "8d", 0.0049, 0.2036, 0.9012], ["O", "8d", 0.1064, 0.3457, 0.2339], ["O", "8d", 0.1938, 0.4624, 0.4481], ["O", "8d", 0.2172, 0.2221, 0.74]], "relaxed_in": "r²SCAN", "starting_structure": "a measured one from the Crystallography Open Database"}, "values": {"mean_charges_e": {"Eu": 2.17, "Ge": 2.47, "B": 2.42, "O": -1.46}, "charges_of_unlike_sites_e": {"O1": -1.31, "O2": -1.44, "O3": -1.48, "O4": -1.6}, "mean_basin_volumes_Å3": {"Eu": 14.8, "Ge": 7.6, "B": 1.2, "O": 12.8}}, "ground_state": {"method": "r²SCAN", "program": "our DFT code", "energy_above_hull_meV_per_atom": 9, "magnetic_order": "ferromagnetic"}, "notes_on_the_results": {"notes": ["The remaining notes are on the crystal's structure and ground state.", "Its Eu has a moment of about 6 μB, which marks it as trivalent, or nearly so. The real trivalent ion has no moment in its ground state, since its orbital moment, which is left out here, cancels its spin. r²SCAN also puts its one empty majority-spin 4f level at or just above the Fermi level, which closes any real gap or makes it far too narrow."]}, "run_times": {"this_property": ["Our DFT code, r²SCAN single point with Bader charges (52 atoms, 72 k-points, spin-polarised): 3.5 min on 16 vCPUs (AMD EPYC)."]}}